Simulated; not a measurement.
{"formula": "Ba3Sc2O5S", "space_group": "P4/mmm", "property": "lattice thermal conductivity", "of": {"temperature_K": 300}, "method": {"name": "the phonons' Boltzmann equation with three-phonon, four-phonon and isotope scattering, and wave-like tunnelling between branches, on forces from r²SCAN", "program": "The DFT code, phono3py 4.13 and FourPhonon 1.3, with our own scripts for the force constants", "known_error": "In our test of r²SCAN near 300 K on 44 crystals that are bonded in three dimensions, it lay typically 13% above single crystals' measured values and 50% above polycrystals', and one in ten was off by a factor of 2."}, "notes": ["The crystal is taken as perfectly ordered, and any mixing of its elements on one kind of site, as in a solid solution, would usually lower the conductivity, and greatly if their masses differ widely.", "The conductivity is a mean over directions, for the perfect lattice as it is at 0 K, whether or not that survives to this temperature.", "The force constants were fitted to the forces in 80 randomly displaced supercells, with Born charges found by perturbation theory with r²SCAN.", "The strongest bonds set the cubic forces' share, which says little of a loosely held atom.", "The carriers' medians are weighted by the heat that each mode carries, and that of the free path needn't be the product of the other two. These medians follow whichever modes still carry the heat, so more scattering can raise them.", "The carriers' speed along a direction is only its part that way, and the figures that name no direction are of the mean.", "Branches are counted from the lowest at each wavevector.", "The phonons' mesh has 845 wavevectors, and a listed mode's share of the heat is that of all its equivalent wavevectors together. The modes nearest Γ also stand for the longer waves that the mesh misses, so their shares, and those of the lowest frequencies, depend on the mesh.", "Tunnelling between branches is in the conductivity, and is left out of the shares of the heat and of the medians.", "An element's sites are numbered in the order in which the structure lists them.", "Wavevectors q are in the reciprocal axes of the conventional cell.", "The remaining notes are on the crystal's structure and ground state.", "The gap in r²SCAN is typically 20 to 30% too narrow, by our tests."], "values": {"conductivity_W_per_m_K": 3.5, "conductivity_by_axis_W_per_m_K": {"a": 4.3, "b": 4.3, "c": 1.7}, "isotopically_pure_conductivity_W_per_m_K": 3.5, "conductivity_in_100_nm_grains_W_per_m_K": 2.8, "conductivity_by_axis_within_one_100_nm_grain_W_per_m_K": {"a": 3.5, "b": 3.5, "c": 1.2}, "frequency_below_which_heat_is_carried_in_100_nm_grains_cm-1": {"50%": 111, "90%": 349}, "percent_of_heat_by_the_lowest_three_branches_in_100_nm_grains": 37, "lattice_thermal_diffusivity_mm2_per_s": 1.7, "isochoric_heat_capacity_MJ_per_m3_K": 1.99, "heat_carriers": {"median_free_path_nm": 7.7, "median_speed_km_per_s": 2.6, "median_lifetime_ps": 4.5, "percent_of_heat_capacity_that_carries_half_the_heat": 3.4}, "heat_carriers_along_the_best_direction": {"median_speed_km_per_s": 2.3, "median_lifetime_ps": 4.1, "percent_of_heat_capacity_that_carries_half_the_heat": 2.2}, "heat_carriers_along_the_worst_direction": {"median_speed_km_per_s": 1.9, "median_lifetime_ps": 10, "percent_of_heat_capacity_that_carries_half_the_heat": 0.34}, "frequency_below_which_heat_is_carried_cm-1": {"50%": 76, "90%": 336}, "percent_of_heat_by_frequency_cm-1": {"0 to 50": 34, "50 to 100": 24, "100 to 150": 5, "150 to 200": 4, "200 to 250": 9, "250 to 300": 8, "300 to 350": 8, "350 to 400": 3, "over 400": 5}, "percent_of_heat_by_branch": {"1": 13, "2": 19, "3": 17, "4": 2, "5": 4, "6": 1, "7 to 33": 45}, "modes_that_carry_the_most_heat": [{"branch": 3, "at": "q = (1/13, 0, 0)", "equivalent_wavevectors": 4, "frequency_cm-1": 35, "speed_km_per_s": 5.4, "lifetime_ps": 35, "percent_of_heat": 6.0}, {"branch": 1, "at": "q = (1/13, 0, 1/5)", "equivalent_wavevectors": 8, "frequency_cm-1": 23, "speed_km_per_s": 2.6, "lifetime_ps": 48, "percent_of_heat": 3.3}, {"branch": 2, "at": "q = (1/13, 0, 0)", "equivalent_wavevectors": 4, "frequency_cm-1": 24, "speed_km_per_s": 3.6, "lifetime_ps": 34, "percent_of_heat": 2.6}, {"branch": 3, "at": "q = (1/13, 1/13, 0)", "equivalent_wavevectors": 4, "frequency_cm-1": 53, "speed_km_per_s": 5.4, "lifetime_ps": 17, "percent_of_heat": 2.5}, {"branch": 3, "at": "q = (0, 0, 1/5)", "equivalent_wavevectors": 2, "frequency_cm-1": 26, "speed_km_per_s": 4.3, "lifetime_ps": 41, "percent_of_heat": 2.1}, {"branch": 2, "at": "q = (1/13, 0, 1/5)", "equivalent_wavevectors": 8, "frequency_cm-1": 27, "speed_km_per_s": 3.3, "lifetime_ps": 19, "percent_of_heat": 2.1}, {"branch": 2, "at": "q = (1/13, 1/13, 0)", "equivalent_wavevectors": 4, "frequency_cm-1": 24, "speed_km_per_s": 2.5, "lifetime_ps": 42, "percent_of_heat": 1.4}, {"branch": 3, "at": "q = (1/13, 0, 1/5)", "equivalent_wavevectors": 8, "frequency_cm-1": 39, "speed_km_per_s": 4.3, "lifetime_ps": 7.3, "percent_of_heat": 1.3}], "heat_capacity_weighted_anharmonic_linewidth_percent_of_frequency": 2.6, "cubic_forces_at_classical_thermal_displacements_percent_of_harmonic": 14, "four_phonon_percent_of_heat_carrying_phonons_scattering": 9, "tunnelling_percent_of_conductivity": 7}, "structure": {"cell": {"a": 4.145, "c": 11.433}, "sites": [["Ba", "1a", 0, 0, 0], ["Ba", "2g", 0, 0, 0.3479], ["Sc", "2h", 0.5, 0.5, 0.1733], ["O", "1c", 0.5, 0.5, 0], ["O", "4i", 0, 0.5, 0.1979], ["S", "1d", 0.5, 0.5, 0.5]], "relaxed_in": "r²SCAN", "starting_structure": "a calculated one, made by putting other elements into a structure from the Materials Project or the Crystallography Open Database and relaxing it with the learned potential PET-OMat"}, "ground_state": {"method": "r²SCAN", "program": "dft", "energy_above_hull_meV_per_atom": 0, "magnetic_order": "none"}, "notes_on_the_results": {"notes": ["The conductivity would be 10% higher without four-phonon scattering, and 1% lower in the relaxation-time approximation.", "Our own correction for the longest sound waves, which phono3py's mesh samples poorly, gives 10% of the conductivity.", "The grains' walls are taken to scatter every phonon. The conductivity in grains includes 0.25 W/(m K) of tunnelling, which was calculated again with the walls' scattering added to the modes' widths. The values by axis within one grain include tunnelling.", "Tunnelling isn't calculated again for the mean values without four-phonon scattering and with one isotope of each element, but is held at 0.25 W/(m K).", "By the fitted force constants, the lowest optical mode at Γ is 60 cm⁻¹, moving the atoms mostly perpendicular to c, with 86% of its kinetic energy on Ba (86% on Ba2); and the lowest mode of the waves that double the cell, at Z, is 24 cm⁻¹, moving the atoms mostly perpendicular to c, with 73% of its kinetic energy on Ba (45% on Ba2 and 28% on Ba1), 15% on Sc and 12% on O. Under 40 cm⁻¹ the fit can be off by tens of cm⁻¹, and can hide a weak instability. A mode can be low because its atoms are heavy, so these shares needn't show which atom is held most loosely.", "A separate calculation of its harmonic spectrum, by frozen waves, found no imaginary mode at its own wavevectors."]}, "run_times": {"this_property": ["Drawing of randomly displaced supercells: 2 s on 4 vCPUs (Intel Xeon).", "r²SCAN single point, 68 runs: from 11 s (44 atoms, 3 k-points) to 25 s (55 atoms, 4 k-points) on 4 vCPUs (AMD EPYC), summing to 19 min.", "r²SCAN single point, 16 runs: from 8 s (44 atoms, 2×2×2 k-mesh) to 13 s (55 atoms, 2×2×2 k-mesh) on 16 vCPUs (AMD EPYC), summing to 2.7 min.", "r²SCAN DFPT permittivity and Born charges with their ground state (11 atoms, 50 k-points, further k-points of its own for the field's response): 29 s on 4 vCPUs (AMD EPYC).", "phono3py and FourPhonon, phonon Boltzmann transport with three-phonon scattering and randomly sampled four-phonon processes, after a fit of force constants to given forces (11 atoms, 845 three-phonon q-points): 3.0 min on 16 vCPUs (AMD EPYC).", "Together these used 2.8 vCPU-hours."]}}